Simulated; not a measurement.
{"formula": "Rb2TiCl6", "space_group": "Fm-3m", "property": "band gap", "method": {"name": "HSE06, without phonons or spin–orbit coupling, but for the values that name the coupling", "program": "dft", "known_error": "We have no test on such crystals, and in our tests on other compounds of early transition metals HSE06 was usually wider than the measured gap, mostly an edge of absorption, by 0.4 to 1.0 eV."}, "structure": {"cell": {"a": 9.847}, "sites": [["Rb", "8c", 0.25, 0.25, 0.25], ["Ti", "4a", 0, 0, 0], ["Cl", "24e", 0.2384, 0, 0]], "relaxed_in": "r²SCAN+rVV10", "starting_structure": "a measured one from the Crystallography Open Database"}, "values": {"band_gap_eV": 3.45, "gap_type": "indirect, but nearly direct", "valence_top_at": "Γ", "conduction_bottom_at": "X", "least_direct_gap_eV": 3.48, "least_direct_gap_at": "X", "band_gap_with_spin_orbit_eV": 3.43}, "ground_state": {"method": "r²SCAN+rVV10", "program": "dft", "energy_above_hull_meV_per_atom": 0, "band_gap_eV": 2.4, "magnetic_order": "none"}, "notes_on_the_results": {"notes": ["The gap with spin–orbit coupling is HSE06's, less the 0.02 eV that the coupling takes from the gap in r²SCAN on this structure."]}, "run_times": {"this_property": ["HSE06 single point (9 atoms, 4×4×4 k-mesh): 13 s on 16 vCPUs (AMD EPYC).", "r²SCAN single point, 2 runs (9 atoms): 6 s (6×6×6 k-mesh) and 7 s (4×4×4 k-mesh) on 4 vCPUs (AMD EPYC).", "r²SCAN single point with band energies, 2 runs (9 atoms, 4×4×4 k-mesh): 8 s (bands at 5 k-points) and 10 s (bands at 20 k-points) on 4 vCPUs (AMD EPYC).", "r²SCAN+SOC single point with band energies (9 atoms, 4×4×4 k-mesh, with a search for the band edges over many further k-points): 8 s on 16 vCPUs (AMD EPYC).", "Together these used 7.7 vCPU-minutes.", "Of these, the runs added for a study of the band edges with spin–orbit coupling (methods run: r²SCAN, r²SCAN+SOC) used 4.2 vCPU-minutes.", "A calculation may also rest on runs that weren't added for it."]}}